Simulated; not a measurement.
{"formula": "Y2Cu3AgAl4", "space_group": "P-4m2", "property": "optical response and colour of a metal", "method": {"name": "r²SCAN", "program": "dft", "known_error": "In our tests on 21 metals, its reflectance near 633 nm missed the measured one by 4 percentage points in the median, but by 19 to 28 in copper, TiN and AuAl₂, and in an earlier test by 38 in VN."}, "notes": ["The spectrum is that of independent particles, without local fields or spin–orbit coupling. The free electrons' damping isn't calculated, but taken as 0.1 eV. The transitions between bands are smeared by 0.1 eV, and their lifetimes, which would smooth peaks and dips, are left out.", "A reflectance is a flat surface's at normal incidence, and the colour is that of its mirror reflection in daylight. They and ε are means over polarisations. The film is free-standing and has that mean ε, and the sunlight is AM1.5G. The sphere is far smaller than the wavelength, and a value for a range is a mean over photon energy. The dip is the lowest clear local minimum from 390 to 750 nm, and its place is only rough.", "r²SCAN puts the filled d bands of Cu too high, so any transitions from them begin too low, in a true metal by some tenths of an eV.", "The lowest plasmon is taken as the first energy at which ε₁ rises through zero with an ε₂ under 2, or under 5 if that zero is sharp. The strongest peak of energy loss can lie far higher. Over 8 eV ε₁ often grazes zero, so the plasmon can be many eV wide, and another zero could have counted. Its energy hasn't been tested against measurement."], "values": {"unscreened_plasma_energy_of_free_electrons_eV": 5.75, "least_unscreened_plasma_energy_over_polarisations_eV": 5.16, "polarisation_of_plasmon_and_onset": "across c", "lowest_plasmon_eV": 13.64, "interband_onset_eV": null, "reflectance_percent": {"450 nm": 43, "550 nm": 42, "633 nm": 66, "650 nm": 68}, "permittivity_at_633_nm": {"ε1": -8.2, "ε2": 8.2}, "dip_in_reflectance": {"wavelength_nm": 520, "reflectance_percent": 39}, "interband_ε2": {"0.5 eV": 53, "0.75 eV": 43, "1 eV": 29, "1.25 eV": 18, "1.5 eV": 17, "2 eV": 7.3, "3 eV": 9.8, "5 eV": 8.1}, "plasmonic_quality_−ε1/ε2_at_633_nm": 1.0, "colour_CIELAB": {"L*": 74, "a*": 15, "b*": 5, "C*": 16}, "sunlight_absorbed_by_an_opaque_piece_percent": 35, "daylight_through_a_10_nm_film_percent": 47, "width_of_hyperbolic_range_eV": 0.0, "absorption_of_a_small_sphere_in_water_um2_per_um3": {"400 to 700 nm": 25, "700 to 1350 nm": 4.7}, "mean_interband_ε2_from_800_to_2500_nm": 30}, "structure": {"cell": {"a": 4.151, "c": 10.274}, "sites": [["Y", "2g", 0, 0.5, 0.2561], ["Cu", "1a", 0, 0, 0], ["Cu", "2g", 0, 0.5, 0.6292], ["Ag", "1b", 0.5, 0.5, 0], ["Al", "1c", 0.5, 0.5, 0.5], ["Al", "1d", 0, 0, 0.5], ["Al", "2g", 0, 0.5, 0.8605]], "relaxed_in": "r²SCAN", "starting_structure": "a calculated one from the Alexandria database"}, "ground_state": {"method": "r²SCAN", "program": "dft", "energy_above_hull_meV_per_atom": 50, "magnetic_order": "none"}, "notes_on_the_results": {"notes": ["The free electrons' plasma energy is 5.75 eV (6.0 across c and 5.2 along c). The plasmon is given for light polarised across c, where the crystal conducts best. That polarisation's ε₁ first rises through zero at 2.38 eV, but with an ε₂ of 9.2 that is too damped to count as a plasmon. The lowest zero that is sharp, or has little loss, is the plasmon at 13.64 eV.", "Up to 8 eV, the mean ε₂ of the transitions between bands has a local peak of 12 at 3.9 eV. For light polarised across c, the ε₂ of the transitions between bands is already over 1 at 0.3 eV, the lowest energy that is looked at, so no onset is given. A clear window, in which it stays under 1 just above the plasmon, is looked for only where the plasmon lies under 5 eV.", "At 633 nm, depending on the polarisation, it reflects 66% across c and 64% along c, a contrast of 3 points by the unrounded values.", "Between 0.5 and 5 eV, a small sphere of it in water absorbs with its most prominent peak at 2.18 eV, where its cross-section for each volume is 33 μm² per μm³ and ε is −2.3 + 6.2i for the polarisation that absorbs most. By 5 eV that cross-section has risen further, to 65. The sphere's plasmon needs ε₁ near −3.5 and a small ε₂.", "From 2.49 eV to 3.10 eV, ε₁ is negative for one polarisation and positive for another, and that is the widest of several such stretches. But to count as hyperbolic it has to be larger in size than ε₂ in both, and no such range is 0.05 eV wide. Within that stretch it comes nearest at 2.68 eV, where ε is −1.7 + 10i across c and 2.6 + 10i along c."]}, "run_times": {"this_property": ["r²SCAN single point with independent-particle optics (10 atoms, 384 k-points, 192-point k-mesh for the optics, 121 bands, k·p interpolation between the k-points): 1.9 min on 4 vCPUs (Intel Xeon)."]}}